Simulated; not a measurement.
{"formula": "AgInSnSe4", "space_group": "I-4", "property": "lattice thermal conductivity", "of": {"temperature_K": 300}, "method": {"name": "the phonons' Boltzmann equation with three-phonon, four-phonon and isotope scattering, and wave-like tunnelling between branches, on forces from r²SCAN+rVV10", "program": "The DFT code, phono3py 4.13 and FourPhonon 1.3, with our own scripts for the force constants", "known_error": "In our test of r²SCAN near 300 K on 44 crystals that are bonded in three dimensions, it lay typically 13% above single crystals' measured values and 50% above polycrystals', and one in ten was off by a factor of 2."}, "notes": ["The crystal is taken as perfectly ordered, and any mixing of its elements on one kind of site, as in a solid solution, would usually lower the conductivity, and greatly if their masses differ widely.", "The conductivity is a mean over directions, for the perfect lattice as it is at 0 K, whether or not that survives to this temperature.", "The force constants were fitted to the forces in 206 randomly displaced supercells, with Born charges found by perturbation theory with r²SCAN.", "The strongest bonds set the cubic forces' share, which says little of a loosely held atom.", "The carriers' medians are weighted by the heat that each mode carries, and that of the free path needn't be the product of the other two. These medians follow whichever modes still carry the heat, so more scattering can raise them.", "Branches are counted from the lowest at each wavevector.", "The phonons' mesh has 1,694 wavevectors, and a listed mode's share of the heat is that of all its equivalent wavevectors together. The modes nearest Γ also stand for the longer waves that the mesh misses, so their shares, and those of the lowest frequencies, depend on the mesh. The four-phonon rates are sampled at random, so the lifetime and share of a mode that is scattered mostly that way can be far off.", "Tunnelling between branches is in the conductivity, and is left out of the shares of the heat and of the medians.", "Wavevectors q are in the reciprocal axes of the conventional cell.", "The values leave out spin–orbit coupling.", "The remaining notes are on the crystal's structure and ground state.", "r²SCAN+rVV10 puts Cu's and Ag's filled d levels too high, so such a compound's gap is typically 0.6 to 1.1 eV too narrow, and can close."], "values": {"conductivity_W_per_m_K": 2.0, "conductivity_by_axis_W_per_m_K": {"a": 2.0, "b": 2.0, "c": 2.0}, "isotopically_pure_conductivity_W_per_m_K": 2.0, "conductivity_in_100_nm_grains_W_per_m_K": 1.2, "frequency_below_which_heat_is_carried_in_100_nm_grains_cm-1": {"50%": 30, "90%": 58}, "percent_of_heat_by_the_lowest_three_branches_in_100_nm_grains": 81, "lattice_thermal_diffusivity_mm2_per_s": 1.4, "isochoric_heat_capacity_MJ_per_m3_K": 1.43, "heat_carriers": {"median_free_path_nm": 65, "median_speed_km_per_s": 1.6, "median_lifetime_ps": 34, "percent_of_heat_capacity_that_carries_half_the_heat": 0.74}, "frequency_below_which_heat_is_carried_cm-1": {"50%": 25, "90%": 48}, "percent_of_heat_by_frequency_cm-1": {"0 to 10": 8, "10 to 20": 26, "20 to 30": 32, "30 to 40": 20, "40 to 50": 6, "50 to 60": 3, "60 to 70": 1, "over 70": 5}, "percent_of_heat_by_branch": {"1": 34, "2": 30, "3": 25, "4": 1, "5": 2, "6": 3, "7 to 21": 5}, "modes_that_carry_the_most_heat": [{"branch": 3, "at": "q = (1/11, 0, 0)", "equivalent_wavevectors": 4, "frequency_cm-1": 14, "speed_km_per_s": 2.7, "lifetime_ps": 100, "percent_of_heat": 3.8}, {"branch": 3, "at": "q = (1/11, 0, 1/7)", "equivalent_wavevectors": 8, "frequency_cm-1": 21, "speed_km_per_s": 3.0, "lifetime_ps": 49, "percent_of_heat": 3.6}, {"branch": 3, "at": "q = (0, 0, 1/7)", "equivalent_wavevectors": 2, "frequency_cm-1": 12, "speed_km_per_s": 2.9, "lifetime_ps": 180, "percent_of_heat": 2.8}, {"branch": 1, "at": "q = (1/11, 0, 1/7)", "equivalent_wavevectors": 8, "frequency_cm-1": 8, "speed_km_per_s": 1.3, "lifetime_ps": 180, "percent_of_heat": 2.7}, {"branch": 1, "at": "q = (1/11, 0, 0)", "equivalent_wavevectors": 4, "frequency_cm-1": 9, "speed_km_per_s": 1.8, "lifetime_ps": 140, "percent_of_heat": 2.4}, {"branch": 2, "at": "q = (1/11, 0, 0)", "equivalent_wavevectors": 4, "frequency_cm-1": 10, "speed_km_per_s": 1.9, "lifetime_ps": 130, "percent_of_heat": 2.3}, {"branch": 3, "at": "q = (1/11, 1/11, 1/7)", "equivalent_wavevectors": 8, "frequency_cm-1": 28, "speed_km_per_s": 3.0, "lifetime_ps": 34, "percent_of_heat": 2.2}, {"branch": 2, "at": "q = (1/11, 0, 1/7)", "equivalent_wavevectors": 8, "frequency_cm-1": 14, "speed_km_per_s": 2.0, "lifetime_ps": 66, "percent_of_heat": 2.1}], "heat_capacity_weighted_anharmonic_linewidth_percent_of_frequency": 1.8, "cubic_forces_at_classical_thermal_displacements_percent_of_harmonic": 20, "four_phonon_percent_of_heat_carrying_phonons_scattering": 19, "tunnelling_percent_of_conductivity": 3}, "measured": ["Measured on AgInSnSe4 (alloy, I-42d): thermal conductivity 0.47 W/(m K) (295 K)."], "structure": {"cell": {"a": 5.866, "c": 11.311}, "sites": [["Ag", "2a", 0, 0, 0], ["In", "2c", 0, 0.5, 0.25], ["Sn", "2b", 0, 0, 0.5], ["Se", "8g", 0.218, 0.2672, 0.6374]], "relaxed_in": "r²SCAN+rVV10", "starting_structure": "a calculated one from the Materials Project"}, "ground_state": {"method": "r²SCAN+rVV10", "program": "dft", "energy_above_hull_meV_per_atom": 6, "magnetic_order": "none"}, "notes_on_the_results": {"notes": ["The conductivity would be 27% higher without four-phonon scattering, and unchanged in the relaxation-time approximation.", "Our own correction for the longest sound waves, which phono3py's mesh samples poorly, gives 12% of the conductivity.", "The grains' walls are taken to scatter every phonon. The conductivity in grains includes 0.06 W/(m K) of tunnelling, which was calculated again with the walls' scattering added to the modes' widths.", "By the fitted force constants, the lowest optical mode at Γ is 44 cm⁻¹, moving the atoms mostly perpendicular to c, with 47% of its kinetic energy on Ag, 38% on Se and 15% on In; and the lowest mode of the waves that double the cell, at q = (1/2, 0, 1/2), is 33 cm⁻¹, with 40% of its kinetic energy on Se, 24% on Ag, 21% on In and 15% on Sn. Under 40 cm⁻¹ the fit can be off by tens of cm⁻¹, and can hide a weak instability. A mode can be low because its atoms are heavy, so these shares needn't show which atom is held most loosely.", "A separate calculation of its harmonic spectrum, by frozen waves, found no imaginary mode at its own wavevectors."]}, "run_times": {"this_property": ["Drawing of randomly displaced supercells: 1 s on 4 vCPUs (AMD EPYC).", "r²SCAN+rVV10 single point, 210 runs: from 9 s (21 atoms, 9 k-points) to 2.3 min (28 atoms, 12 k-points) on 4 vCPUs, summing to 1.9 h.", "r²SCAN DFPT permittivity and Born charges with their ground state (7 atoms, 128 k-points, 432-point k-mesh for the density and further k-points of its own for the field's response): 3.4 min on 4 vCPUs (AMD EPYC 9R45).", "phono3py and FourPhonon, phonon Boltzmann transport with three-phonon scattering and randomly sampled four-phonon processes, after a fit of force constants to given forces (7 atoms, 1,694 three-phonon q-points): 6.1 min on 16 vCPUs (AMD EPYC).", "Together these used 9.6 vCPU-hours."]}}